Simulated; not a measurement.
{"formula": "NiS", "space_group": "P6_3/mmc", "property": "relaxed structure and ground state", "method": {"name": "revPBE", "program": "dft", "in_general": "The crystal is relaxed with density functional theory in a plane-wave PAW code, using revPBE, a GGA functional, with spin. DFT starts from a learned potential's guess (PET-MAD or PET-OMat) where that lies near the starting structure, and from the starting structure too where the guess goes far. A few collinear magnetic orders are tried wherever a moment survives, and the relaxation keeps the starting symmetry unless such an order lowers it. All this is at 0 K, for perfectly ordered crystals, without zero-point energy, spin–orbit coupling, a Hubbard U or long-range dispersion forces.", "caveats": ["The ground state's runs didn't search the filling of the open d or f shell, so a state of lower energy, perhaps with a gap, may have been missed."]}, "structure": {"cell": {"a": 3.481, "c": 5.269}, "sites": [["Ni", "2a", 0, 0, 0], ["S", "2c", "1/3", "2/3", 0.25]], "relaxed_in": "revPBE", "starting_structure": "a measured one from the Crystallography Open Database", "before_relaxation": {"space_group": "P6_3/mmc", "cell": {"a": 3.439, "c": 5.351}, "sites": [["Ni", "2a", 0, 0, 0], ["S", "2c", "1/3", "2/3", 0.25]]}}, "values": {"volume_Å3_per_atom": 13.82, "density_g_per_cm3": 5.45, "formation_energy_eV_per_atom": -0.194, "band_gap_eV": 0.0, "magnetic_order": "antiferromagnetic", "net_spin_moment_μB_per_formula_unit": 0.0, "largest_atomic_spin_moment_μB": 0.55}, "measured": ["Measured at 300 K: a = 3.439 Å and c = 5.351 Å (Trahan et al., Physical Review B, 1970; COD 9009240). The relaxed volume is 0.9% larger."], "notes_on_the_results": {"notes": ["Relaxed NiS: space group P6_3/mmc, 4 atoms in the primitive cell, 13.82 Å³ per atom, 5.45 g/cm³", "Neighbours: Ni has 6 S at 2.40 Å and 2 Ni at 2.63 Å [NiS₆ octahedron]. S has 6 Ni at 2.40 Å.", "Formation energy: −0.194 eV per atom, from ferromagnetic fcc Ni (space group Fm-3m) and orthorhombic S₈ (space group Fddd).", "Magnetism: antiferromagnetic, with no net moment. Spins are opposed in all of the Ni–Ni pairs at 2.63 Å and in none at 3.48 Å. The spins form alternating (001) layers, 2.6 Å apart. The moments within atomic spheres, whose radii are about 0.4 of each atom's shortest bond and so grow with it, are Ni ±0.55 μB. DFT often gives a metal weak moments that the real one lacks, so these may not be real.", "This is the lowest state found from eight collinear starts. On the structure relaxed from parallel spins, rougher runs with fewer k-points give the states these energies in meV per Ni, by the share of Ni–Ni pairs that are opposed: this order (all at 2.62 Å and all at 4.35 Å), −1.9; no moments, 0. With each relaxed and with the full k-points, this state lies 4.2 meV per Ni below the state without moments.", "Band gap (revPBE): none, so it is a metal. The density of states at the Fermi level, averaged over about 0.1 eV, is 0.54 per eV per atom."]}, "run_times": {"this_calculation": ["revPBE single point, 10 runs: from 3 s (4 atoms, 245 k-points, spin-polarised) to 12 s (8 atoms, 400 k-points, spin-polarised, light settings) on 4 vCPUs (AMD EPYC), summing to 67 s.", "revPBE relaxation, 3 runs (4 atoms): from 5 s (847 k-points, 5 steps) to 14 s (4,693 k-points, 4 steps) on 4 vCPUs (AMD EPYC), summing to 25 s.", "revPBE relaxation (4 atoms, 4,693 k-points, spin-polarised, 6 steps): 30 s on 16 vCPUs (Intel Xeon).", "revPBE single point with band energies (4 atoms, 4,693 k-points, bands at 491 k-points, spin-polarised): 20 s on 16 vCPUs (Intel Xeon).", "Together these used 19 vCPU-minutes."]}}